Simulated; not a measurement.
{"material": "amorphous Si₀.₈Ga₀.₂O₁.₉ on InAs", "family": "amorphous insulators on silicon, germanium and other cubic channels", "design": {"channel": "InAs", "host": "Si", "guest": "Ga", "share": 0.2, "nitrogen": 0}, "what": "one periodic stack of amorphous Si₀.₈Ga₀.₂O₁.₉ and InAs(001), with two interfaces", "formula": "Ga12In48As40O126Si48", "method": "A stack is periodic, with two abrupt interfaces on InAs(001), and has no native oxide, interlayer, hydrogen or fixed charge. Both of the channel's faces end in In. The insulator has just enough extra anions to take the electrons of the faces' cut bonds. The insulator was melted and quenched between the faces by the learned potential PET-MAD, with every mass set to 25 u, under restraints that keep the channel whole, its back bonds free of anions, the anions apart and the film unpolarised. Then r²SCAN relaxed it for up to about eight steps at one k-point, with the channel's inner planes held, and lined up the two sides by the potentials at their atoms. The insulator's edges are medians over 6 cells of the glass alone, which PET-MAD quenched and r²SCAN relaxed. They are from PBE0 with 1/ε∞ of exact exchange, in one snapshot of PET-MAD's zero-point and 300 K vibrations. The channel's edges are HSE06's at r²SCAN's lattice, with the valence edge raised as spin–orbit coupling raises r²SCAN's. The code is our DFT code, but for the channel's lattice and spin–orbit shift and the glass's ε∞, which are VASP's.", "check_against_measurements": {"summary": "This method failed its check, against internal photoemission from one group on 12 channels and photoemission from seven groups on silicon. Between channels, a change in the insulator's conduction edge over the channel's valence edge was 0.68 eV off (root mean square), where 0.5 was allowed and predicting no change gives 0.70. A change of insulator was 0.69 eV off for electrons, against 0.64, and 0.87 for holes, against 0.92. Without silica, both were about twice as far off as predicting no change. Against internal photoemission, the conduction edges of insulators other than silica lay 0.5 eV too low on silicon, on average, and 0.5 eV too high on germanium. Barriers for holes were 0.7 eV too high on average, and Al₂O₃'s and HfO₂'s on silicon 0.9 to 2.3 eV too high. Nine of the alloy channels weren't compared, SiGe among them. The channel's gap, which the barrier for electrons subtracts, is unchecked, as are the density, the permittivity and the bonds.", "properties": {}}, "caveats": ["The potential feels no long-range field, and it sets where the ions near the interface end up, and so the interface's dipole. Melting eight pairs again in r²SCAN moved their mean barriers by up to 0.7 eV, and the standard errors leave that out.", "A stack has a gap if r²SCAN gives it over 0.3 eV at its one k-point. The others are averaged in, and the mean is unsound if they are the majority.", "By our own rule, a cell is partly crystallised if its cations' strongest Bragg peak is over half a perfect crystal's. Glassy ones have 0.15 to 0.4 of it, and some lie between.", "The hybrid's gaps of these glasses can miss those of real films by about 2 eV either way. Silica's is 9.9 eV against a measured 8.9 (Afanas'ev and Stesmans, 2000)."], "this_stack": {"electron_barrier_ev": 4.573, "hole_barrier_ev": 3.41, "r2scan_gap_at_one_k_point_ev": 0.983}, "mean_of_all_stacks": {"electron_barrier_ev": 4.31, "hole_barrier_ev": 3.673, "percent_with_a_gap": 90.0}, "partly_crystallised": false, "strongest_bragg_peak_of_the_cations": 0.222, "mean_atom_of_the_channel_faces": {"bonds_to_insulator_anions": 2.438, "bonds_to_insulator_cations": 0.188, "bonds_along_the_face": 0.0, "share_with_under_four_bonds": 0.125}, "largest_force_left_ev_angstrom": 0.13, "quench_ps": 13.8, "structure_from_learned_potential": {"lattice_angstrom": [[12.219, 0.0, 0.0], [0.0, 12.219, 0.0], [0.0, 0.0, 34.646]], "sites_fractional": [["In", 0.0054, 0.9883, 0.4361], ["In", 0.2374, 0.255, 0.4501], ["In", 0.0175, 0.5246, 0.4301], ["In", 0.2504, 0.7518, 0.4429], ["In", 0.4637, 0.9829, 0.4354], ["In", 0.7984, 0.2634, 0.4399], ["In", 0.482, 0.4441, 0.441], ["In", 0.765, 0.7797, 0.4404], ["As", 0.139, 0.3805, 0.3961], ["As", 0.3602, 0.1371, 0.3955], ["As", 0.1315, 0.8662, 0.3932], ["As", 0.3821, 0.6145, 0.4037], ["As", 0.6404, 0.3645, 0.3989], ["As", 0.8864, 0.1218, 0.3937], ["As", 0.6216, 0.884, 0.3966], ["As", 0.8682, 0.6385, 0.3952], ["In", 0.0084, 0.2557, 0.3523], ["In", 0.2502, 0.0031, 0.3521], ["In", 0.9999, 0.7517, 0.3507], ["In", 0.2578, 0.5051, 0.3521], ["In", 0.4987, 0.2466, 0.3531], ["In", 0.7495, 0.0028, 0.3519], ["In", 0.5032, 0.7483, 0.3541], ["In", 0.7497, 0.5022, 0.3529], ["As", 0.125, 0.125, 0.3086], ["As", 0.375, 0.375, 0.3086], ["As", 0.125, 0.625, 0.3086], ["As", 0.375, 0.875, 0.3086], ["As", 0.625, 0.125, 0.3086], ["As", 0.875, 0.375, 0.3086], ["As", 0.625, 0.625, 0.3086], ["As", 0.875, 0.875, 0.3086], ["In", 0.0, 0.0, 0.2645], ["In", 0.25, 0.25, 0.2645], ["In", 0.0, 0.5, 0.2645], ["In", 0.25, 0.75, 0.2645], ["In", 0.5, 0.0, 0.2645], ["In", 0.75, 0.25, 0.2645], ["In", 0.5, 0.5, 0.2645], ["In", 0.75, 0.75, 0.2645], ["As", 0.125, 0.375, 0.2204], ["As", 0.375, 0.125, 0.2204], ["As", 0.125, 0.875, 0.2204], ["As", 0.375, 0.625, 0.2204], ["As", 0.625, 0.375, 0.2204], ["As", 0.875, 0.125, 0.2204], ["As", 0.625, 0.875, 0.2204], ["As", 0.875, 0.625, 0.2204], ["In", 0.0, 0.25, 0.1763], ["In", 0.25, 0.0, 0.1763], ["In", 0.0, 0.75, 0.1763], ["In", 0.25, 0.5, 0.1763], ["In", 0.5, 0.25, 0.1763], ["In", 0.75, 0.0, 0.1763], ["In", 0.5, 0.75, 0.1763], ["In", 0.75, 0.5, 0.1763], ["As", 0.125, 0.125, 0.1323], ["As", 0.375, 0.375, 0.1323], ["As", 0.125, 0.625, 0.1323], ["As", 0.375, 0.875, 0.1323], ["As", 0.625, 0.125, 0.1323], ["As", 0.875, 0.375, 0.1323], ["As", 0.625, 0.625, 0.1323], ["As", 0.875, 0.875, 0.1323], ["In", 0.9857, 0.0133, 0.0913], ["In", 0.2447, 0.2523, 0.0888], ["In", 0.9872, 0.5121, 0.0887], ["In", 0.2528, 0.7465, 0.092], ["In", 0.5042, 0.9941, 0.0877], ["In", 0.7498, 0.2515, 0.089], ["In", 0.498, 0.5018, 0.089], ["In", 0.7505, 0.7533, 0.0874], ["As", 0.1094, 0.3768, 0.0479], ["As", 0.3681, 0.1197, 0.0453], ["As", 0.114, 0.8727, 0.0551], ["As", 0.3609, 0.6178, 0.0456], ["As", 0.6233, 0.3785, 0.0458], ["As", 0.8881, 0.1444, 0.0432], ["As", 0.6203, 0.8641, 0.0392], ["As", 0.8689, 0.634, 0.042], ["In", 0.9599, 0.3267, 0.9942], ["In", 0.266, 0.9517, 0.0125], ["In", 0.0446, 0.7381, 0.0026], ["In", 0.2287, 0.4916, 0.0012], ["In", 0.5071, 0.2352, 0.0058], ["In", 0.7292, 0.0365, 0.0133], ["In", 0.4828, 0.7103, 0.9931], ["In", 0.7316, 0.5095, 0.9952], ["O", 0.5664, 0.9045, 0.9373], ["O", 0.6892, 0.5863, 0.6442], ["O", 0.2541, 0.1952, 0.9482], ["O", 0.1139, 0.652, 0.4622], ["O", 0.8408, 0.0015, 0.7068], ["Si", 0.286, 0.0476, 0.5628], ["O", 0.0537, 0.9708, 0.4979], ["O", 0.1046, 0.2294, 0.8908], ["O", 0.6952, 0.9982, 0.8865], ["O", 0.9067, 0.0783, 0.777], ["Si", 0.7788, 0.5508, 0.7396], ["O", 0.408, 0.5958, 0.832], ["O", 0.7458, 0.759, 0.8239], ["Ga", 0.7955, 0.137, 0.6786], ["Ga", 0.635, 0.846, 0.6292], ["Si", 0.7176, 0.1919, 0.5193], ["Si", 0.4127, 0.6939, 0.799], ["O", 0.872, 0.9444, 0.5542], ["Si", 0.6064, 0.2635, 0.6471], ["Si", 0.8954, 0.8139, 0.9294], ["O", 0.4164, 0.8886, 0.988], ["O", 0.968, 0.5546, 0.4971], ["Ga", 0.6143, 0.6475, 0.6832], ["Ga", 0.9884, 0.5611, 0.9445], ["O", 0.0063, 0.5483, 0.8941], ["Si", 0.7437, 0.9632, 0.5606], ["Si", 0.4513, 0.4769, 0.5558], ["O", 0.4332, 0.1919, 0.8148], ["O", 0.7471, 0.4257, 0.7475], ["Si", 0.0807, 0.7298, 0.6505], ["Si", 0.4426, 0.9447, 0.9459], ["O", 0.2333, 0.911, 0.7319], ["Si", 0.0749, 0.7358, 0.8089], ["O", 0.9654, 0.3686, 0.5313], ["O", 0.667, 0.1493, 0.6543], ["O", 0.8323, 0.2562, 0.9667], ["Ga", 0.7301, 0.8906, 0.7174], ["O", 0.8254, 0.1983, 0.4933], ["Si", 0.1056, 0.5276, 0.8639], ["O", 0.7901, 0.2282, 0.7195], ["O", 0.2404, 0.4296, 0.6414], ["O", 0.2206, 0.5253, 0.8867], ["O", 0.2668, 0.5515, 0.7038], ["O", 0.8248, 0.6033, 0.7794], ["Si", 0.4708, 0.6912, 0.5832], ["O", 0.2238, 0.2401, 0.8297], ["Ga", 0.1623, 0.3205, 0.6222], ["Ga", 0.3408, 0.9322, 0.7999], ["O", 0.0048, 0.2176, 0.8244], ["O", 0.1298, 0.7484, 0.7668], ["O", 0.2347, 0.0833, 0.5213], ["O", 0.7037, 0.0817, 0.5444], ["Si", 0.7422, 0.4797, 0.6256], ["Si", 0.8279, 0.7335, 0.7879], ["O", 0.3574, 0.479, 0.9613], ["O", 0.0937, 0.8258, 0.619], ["O", 0.0786, 0.9789, 0.8965], ["Si", 0.0807, 0.8548, 0.8791], ["Si", 0.1055, 0.2758, 0.8464], ["Si", 0.3684, 0.6359, 0.7106], ["O", 0.5991, 0.8052, 0.8738], ["O", 0.2599, 0.9246, 0.6546], ["Si", 0.5085, 0.2641, 0.7272], ["O", 0.0928, 0.7844, 0.6932], ["Si", 0.7119, 0.252, 0.9502], ["O", 0.5372, 0.7426, 0.803], ["O", 0.4205, 0.3073, 0.4714], ["Ga", 0.3727, 0.8837, 0.5066], ["O", 0.772, 0.4562, 0.5072], ["O", 0.6866, 0.3633, 0.6358], ["O", 0.186, 0.0021, 0.5887], ["O", 0.6506, 0.3733, 0.9528], ["Si", 0.9466, 0.0312, 0.7357], ["Si", 0.499, 0.011, 0.7318], ["O", 0.4698, 0.1391, 0.7247], ["O", 0.3642, 0.1801, 0.8843], ["Si", 0.0305, 0.1355, 0.6661], ["O", 0.1271, 0.2195, 0.6559], ["O", 0.3642, 0.5393, 0.5274], ["O", 0.8806, 0.8853, 0.4641], ["Si", 0.9935, 0.0259, 0.9287], ["O", 0.0613, 0.4913, 0.6776], ["O", 0.4668, 0.5097, 0.8985], ["O", 0.9635, 0.6676, 0.6498], ["O", 0.1598, 0.6111, 0.5361], ["Si", 0.4316, 0.2433, 0.5791], ["O", 0.8912, 0.4759, 0.9717], ["Ga", 0.3286, 0.5614, 0.9171], ["O", 0.6111, 0.2673, 0.7613], ["Si", 0.6257, 0.7262, 0.8369], ["O", 0.7638, 0.826, 0.9257], ["O", 0.7317, 0.4923, 0.579], ["Si", 0.263, 0.8039, 0.9332], ["Si", 0.3273, 0.1594, 0.8388], ["O", 0.4867, 0.2108, 0.539], ["Si", 0.2878, 0.6473, 0.5365], ["O", 0.8826, 0.0768, 0.9121], ["O", 0.6722, 0.6194, 0.7294], ["O", 0.1691, 0.7787, 0.902], ["O", 0.9129, 0.1679, 0.6493], ["O", 0.3906, 0.6436, 0.7571], ["O", 0.0191, 0.1215, 0.7133], ["Ga", 0.5103, 0.4443, 0.9466], ["O", 0.123, 0.1242, 0.4577], ["O", 0.4439, 0.0893, 0.4805], ["O", 0.8758, 0.5573, 0.708], ["O", 0.1639, 0.3317, 0.4969], ["O", 0.0905, 0.4069, 0.8446], ["Si", 0.3154, 0.8848, 0.6942], ["O", 0.5314, 0.7168, 0.5424], ["O", 0.0034, 0.7522, 0.5233], ["O", 0.3287, 0.79, 0.8111], ["Ga", 0.4841, 0.3197, 0.7976], ["O", 0.1962, 0.8408, 0.9719], ["O", 0.4868, 0.5599, 0.5902], ["Si", 0.7436, 0.2969, 0.7539], ["Si", 0.5063, 0.5262, 0.8524], ["O", 0.6783, 0.8683, 0.538], ["O", 0.1057, 0.6221, 0.8304], ["Si", 0.1282, 0.2236, 0.9361], ["Si", 0.6589, 0.8829, 0.9041], ["Si", 0.1517, 0.9426, 0.6281], ["O", 0.0579, 0.1175, 0.9538], ["O", 0.0198, 0.9245, 0.7453], ["O", 0.3201, 0.9063, 0.4571], ["Si", 0.3759, 0.1872, 0.9296], ["O", 0.9476, 0.9193, 0.9539], ["O", 0.4309, 0.9452, 0.6985], ["O", 0.3327, 0.1558, 0.5859], ["O", 0.6762, 0.7153, 0.4845], ["O", 0.3718, 0.9514, 0.553], ["Si", 0.6022, 0.7899, 0.5121], ["O", 0.1366, 0.3268, 0.573], ["O", 0.3456, 0.9009, 0.9178], ["Si", 0.1887, 0.5257, 0.667], ["O", 0.9464, 0.7544, 0.8058], ["O", 0.9099, 0.3948, 0.4549], ["Si", 0.0822, 0.3018, 0.5321], ["O", 0.1113, 0.8429, 0.8348], ["O", 0.3435, 0.6979, 0.9403], ["O", 0.6671, 0.8027, 0.6778], ["O", 0.0923, 0.3347, 0.957], ["O", 0.453, 0.2837, 0.9488], ["O", 0.5631, 0.4479, 0.531], ["O", 0.7115, 0.948, 0.6061], ["O", 0.4257, 0.3434, 0.7502], ["O", 0.6468, 0.1598, 0.9792], ["O", 0.0454, 0.1729, 0.5296], ["O", 0.5133, 0.2405, 0.6149], ["Si", 0.8885, 0.1738, 0.8083], ["O", 0.8125, 0.2722, 0.793], ["O", 0.7055, 0.2928, 0.5499], ["Si", 0.4897, 0.205, 0.4926], ["O", 0.9563, 0.8106, 0.8882], ["O", 0.6274, 0.9908, 0.728], ["O", 0.7105, 0.2035, 0.9065], ["O", 0.3292, 0.7553, 0.6957], ["O", 0.8717, 0.4736, 0.6378], ["O", 0.0641, 0.0138, 0.6514], ["O", 0.5463, 0.3088, 0.6862], ["O", 0.529, 0.4092, 0.8345], ["O", 0.3381, 0.7027, 0.5756], ["O", 0.1097, 0.5954, 0.9762], ["O", 0.457, 0.9698, 0.7732], ["O", 0.434, 0.0766, 0.9476], ["O", 0.8027, 0.8116, 0.7522], ["O", 0.3927, 0.3697, 0.5736], ["O", 0.5144, 0.8643, 0.4885], ["Si", 0.6916, 0.4227, 0.5427], ["Ga", 0.9384, 0.8812, 0.5141], ["Si", 0.1166, 0.8418, 0.7338], ["O", 0.6159, 0.6013, 0.8531], ["O", 0.302, 0.7423, 0.5037], ["Si", 0.0624, 0.6481, 0.5063], ["Si", 0.9015, 0.438, 0.4994], ["O", 0.5771, 0.5718, 0.9727], ["O", 0.6223, 0.2135, 0.4851], ["O", 0.8169, 0.1226, 0.8434], ["O", 0.1757, 0.6403, 0.6433], ["Si", 0.7761, 0.103, 0.8861], ["O", 0.5175, 0.7667, 0.6172], ["Si", 0.1128, 0.0887, 0.503], ["O", 0.9307, 0.7084, 0.9549], ["O", 0.2903, 0.0334, 0.8324], ["O", 0.4745, 0.6049, 0.6865], ["Si", 0.9417, 0.5459, 0.6682]]}, "structure_after_r2scan": {"lattice_angstrom": [[12.219, 0.0, 0.0], [0.0, 12.219, 0.0], [0.0, 0.0, 34.646]], "sites_fractional": [["In", 0.0041, 0.9867, 0.4361], ["In", 0.2427, 0.2485, 0.4498], ["In", 0.0194, 0.5195, 0.4294], ["In", 0.2527, 0.7484, 0.4408], ["In", 0.4689, 0.9768, 0.4341], ["In", 0.7964, 0.2618, 0.4398], ["In", 0.4876, 0.4477, 0.4451], ["In", 0.7682, 0.7723, 0.4413], ["As", 0.1419, 0.3761, 0.3962], ["As", 0.3626, 0.1332, 0.3955], ["As", 0.1306, 0.866, 0.3931], ["As", 0.3856, 0.6113, 0.4033], ["As", 0.6399, 0.366, 0.3995], ["As", 0.8858, 0.1205, 0.3935], ["As", 0.6276, 0.8795, 0.3964], ["As", 0.8706, 0.6343, 0.395], ["In", 0.0082, 0.255, 0.3528], ["In", 0.2491, 0.0024, 0.3522], ["In", 0.9994, 0.7511, 0.3511], ["In", 0.2578, 0.5044, 0.3526], ["In", 0.4993, 0.2476, 0.354], ["In", 0.75, 0.0025, 0.3519], ["In", 0.5034, 0.7471, 0.3548], ["In", 0.7488, 0.5013, 0.3532], ["As", 0.125, 0.125, 0.3086], ["As", 0.375, 0.375, 0.3086], ["As", 0.125, 0.625, 0.3086], ["As", 0.375, 0.875, 0.3086], ["As", 0.625, 0.125, 0.3086], ["As", 0.875, 0.375, 0.3086], ["As", 0.625, 0.625, 0.3086], ["As", 0.875, 0.875, 0.3086], ["In", 0.0, 0.0, 0.2645], ["In", 0.25, 0.25, 0.2645], ["In", 0.0, 0.5, 0.2645], ["In", 0.25, 0.75, 0.2645], ["In", 0.5, 0.0, 0.2645], ["In", 0.75, 0.25, 0.2645], ["In", 0.5, 0.5, 0.2645], ["In", 0.75, 0.75, 0.2645], ["As", 0.125, 0.375, 0.2204], ["As", 0.375, 0.125, 0.2204], ["As", 0.125, 0.875, 0.2204], ["As", 0.375, 0.625, 0.2204], ["As", 0.625, 0.375, 0.2204], ["As", 0.875, 0.125, 0.2204], ["As", 0.625, 0.875, 0.2204], ["As", 0.875, 0.625, 0.2204], ["In", 0.0, 0.25, 0.1763], ["In", 0.25, 0.0, 0.1763], ["In", 0.0, 0.75, 0.1763], ["In", 0.25, 0.5, 0.1763], ["In", 0.5, 0.25, 0.1763], ["In", 0.75, 0.0, 0.1763], ["In", 0.5, 0.75, 0.1763], ["In", 0.75, 0.5, 0.1763], ["As", 0.125, 0.125, 0.1323], ["As", 0.375, 0.375, 0.1323], ["As", 0.125, 0.625, 0.1323], ["As", 0.375, 0.875, 0.1323], ["As", 0.625, 0.125, 0.1323], ["As", 0.875, 0.375, 0.1323], ["As", 0.625, 0.625, 0.1323], ["As", 0.875, 0.875, 0.1323], ["In", 0.9906, 0.0082, 0.0893], ["In", 0.2472, 0.2493, 0.0886], ["In", 0.9909, 0.5082, 0.089], ["In", 0.2526, 0.7468, 0.09], ["In", 0.5065, 0.9913, 0.0874], ["In", 0.7537, 0.248, 0.0884], ["In", 0.4965, 0.504, 0.0879], ["In", 0.7488, 0.7548, 0.0873], ["As", 0.1088, 0.3719, 0.047], ["As", 0.3715, 0.1176, 0.0444], ["As", 0.1196, 0.8722, 0.0496], ["As", 0.3555, 0.6119, 0.0431], ["As", 0.6289, 0.3812, 0.0456], ["As", 0.8917, 0.1433, 0.0414], ["As", 0.6197, 0.8611, 0.0378], ["As", 0.8626, 0.6239, 0.0426], ["In", 0.9617, 0.3316, 0.9916], ["In", 0.2755, 0.9549, 0.0073], ["In", 0.0295, 0.723, 0.0065], ["In", 0.2213, 0.4803, 0.9958], ["In", 0.5149, 0.2352, 0.0074], ["In", 0.7322, 0.0321, 0.0122], ["In", 0.476, 0.7052, 0.9902], ["In", 0.7314, 0.5031, 0.9906], ["O", 0.5879, 0.9281, 0.9348], ["O", 0.6847, 0.5739, 0.6451], ["O", 0.2583, 0.2002, 0.9476], ["O", 0.1162, 0.6485, 0.4598], ["O", 0.8341, 0.001, 0.7073], ["Si", 0.2888, 0.0398, 0.56], ["O", 0.0553, 0.9687, 0.4971], ["O", 0.1124, 0.2428, 0.8893], ["O", 0.7133, 0.9981, 0.8782], ["O", 0.9137, 0.0819, 0.7757], ["Si", 0.7791, 0.5555, 0.7383], ["O", 0.4179, 0.587, 0.8308], ["O", 0.7536, 0.7564, 0.8254], ["Ga", 0.7976, 0.1317, 0.6759], ["Ga", 0.6295, 0.8432, 0.629], ["Si", 0.7237, 0.1853, 0.518], ["Si", 0.4195, 0.691, 0.8004], ["O", 0.8753, 0.9405, 0.5537], ["Si", 0.6055, 0.2516, 0.6463], ["Si", 0.9072, 0.8204, 0.9272], ["O", 0.4319, 0.8893, 0.9842], ["O", 0.9723, 0.55, 0.4954], ["Ga", 0.6122, 0.6445, 0.6828], ["Ga", 0.9899, 0.5666, 0.9407], ["O", 0.01, 0.5515, 0.8903], ["Si", 0.745, 0.9534, 0.5564], ["Si", 0.4565, 0.4689, 0.5546], ["O", 0.4455, 0.1903, 0.8155], ["O", 0.7424, 0.43, 0.7421], ["Si", 0.0797, 0.7223, 0.6477], ["Si", 0.4598, 0.9502, 0.9433], ["O", 0.2214, 0.9175, 0.7219], ["Si", 0.0822, 0.7413, 0.8061], ["O", 0.9713, 0.3639, 0.5299], ["O", 0.6659, 0.1366, 0.6532], ["O", 0.8383, 0.2549, 0.964], ["Ga", 0.7264, 0.8864, 0.7182], ["O", 0.8315, 0.1914, 0.4919], ["Si", 0.1122, 0.5331, 0.8611], ["O", 0.7949, 0.2372, 0.7123], ["O", 0.2414, 0.4252, 0.6433], ["O", 0.2239, 0.5307, 0.8857], ["O", 0.2656, 0.5523, 0.705], ["O", 0.8249, 0.6021, 0.779], ["Si", 0.4738, 0.6841, 0.5825], ["O", 0.2336, 0.2394, 0.8286], ["Ga", 0.1627, 0.3206, 0.6217], ["Ga", 0.3527, 0.9283, 0.8094], ["O", 0.0152, 0.2227, 0.8221], ["O", 0.137, 0.755, 0.764], ["O", 0.2415, 0.0765, 0.5177], ["O", 0.7037, 0.0713, 0.54], ["Si", 0.7411, 0.4689, 0.6267], ["Si", 0.8315, 0.7321, 0.7881], ["O", 0.3562, 0.4801, 0.9588], ["O", 0.0936, 0.8173, 0.6157], ["O", 0.0919, 0.9848, 0.8941], ["Si", 0.095, 0.8609, 0.8764], ["Si", 0.1157, 0.2817, 0.8441], ["Si", 0.3676, 0.6365, 0.7117], ["O", 0.6041, 0.8099, 0.8736], ["O", 0.2696, 0.9097, 0.6469], ["Si", 0.5145, 0.2578, 0.7274], ["O", 0.0832, 0.7753, 0.6907], ["Si", 0.7161, 0.2496, 0.9489], ["O", 0.5448, 0.7388, 0.8036], ["O", 0.4262, 0.3012, 0.47], ["Ga", 0.3764, 0.8755, 0.5048], ["O", 0.7769, 0.4506, 0.5075], ["O", 0.6863, 0.3505, 0.6344], ["O", 0.1853, 0.9927, 0.5839], ["O", 0.6556, 0.3713, 0.9506], ["Si", 0.9447, 0.0294, 0.7341], ["Si", 0.4915, 0.0044, 0.7316], ["O", 0.4705, 0.1346, 0.7274], ["O", 0.3745, 0.2003, 0.8849], ["Si", 0.031, 0.1248, 0.6624], ["O", 0.1218, 0.2146, 0.6522], ["O", 0.3733, 0.5323, 0.5246], ["O", 0.884, 0.8788, 0.4638], ["Si", 0.0027, 0.0332, 0.9248], ["O", 0.0613, 0.489, 0.6781], ["O", 0.4709, 0.5014, 0.897], ["O", 0.9647, 0.6566, 0.6445], ["O", 0.1666, 0.6021, 0.533], ["Si", 0.4338, 0.2351, 0.5775], ["O", 0.8923, 0.4789, 0.9674], ["Ga", 0.3358, 0.5633, 0.9145], ["O", 0.6238, 0.2609, 0.7592], ["Si", 0.6324, 0.7261, 0.8382], ["O", 0.7763, 0.8318, 0.9215], ["O", 0.735, 0.4837, 0.5798], ["Si", 0.2826, 0.8124, 0.9278], ["Si", 0.3395, 0.1649, 0.8406], ["O", 0.4922, 0.2045, 0.5376], ["Si", 0.2941, 0.639, 0.534], ["O", 0.8971, 0.0839, 0.9043], ["O", 0.6741, 0.6278, 0.729], ["O", 0.1917, 0.7872, 0.8955], ["O", 0.9126, 0.1467, 0.644], ["O", 0.39, 0.6487, 0.7581], ["O", 0.0156, 0.1163, 0.7095], ["Ga", 0.5108, 0.4406, 0.946], ["O", 0.1225, 0.1219, 0.4565], ["O", 0.455, 0.084, 0.4786], ["O", 0.8774, 0.5665, 0.7071], ["O", 0.1686, 0.3288, 0.4955], ["O", 0.1026, 0.4129, 0.8406], ["Si", 0.3144, 0.8836, 0.6898], ["O", 0.54, 0.7153, 0.5433], ["O", 0.0111, 0.748, 0.5215], ["O", 0.3389, 0.7851, 0.8171], ["Ga", 0.5013, 0.3157, 0.7975], ["O", 0.2152, 0.8574, 0.9643], ["O", 0.4903, 0.5527, 0.5888], ["Si", 0.7522, 0.3011, 0.7486], ["Si", 0.5172, 0.5218, 0.8522], ["O", 0.6964, 0.8579, 0.5287], ["O", 0.1158, 0.6291, 0.8282], ["Si", 0.1344, 0.2323, 0.9346], ["Si", 0.6724, 0.8912, 0.9006], ["Si", 0.1562, 0.9324, 0.624], ["O", 0.0614, 0.1272, 0.9506], ["O", 0.0136, 0.9197, 0.7421], ["O", 0.3244, 0.9016, 0.4552], ["Si", 0.3811, 0.1934, 0.9304], ["O", 0.9547, 0.9292, 0.9503], ["O", 0.4277, 0.9488, 0.695], ["O", 0.334, 0.1482, 0.5829], ["O", 0.6675, 0.6976, 0.4803], ["O", 0.376, 0.9444, 0.5507], ["Si", 0.6055, 0.7794, 0.5095], ["O", 0.1443, 0.3303, 0.5719], ["O", 0.3747, 0.8998, 0.912], ["Si", 0.1893, 0.5231, 0.6681], ["O", 0.9529, 0.7527, 0.8034], ["O", 0.9109, 0.3913, 0.4539], ["Si", 0.0893, 0.2996, 0.5315], ["O", 0.1163, 0.8517, 0.831], ["O", 0.3555, 0.7005, 0.9372], ["O", 0.6669, 0.801, 0.6768], ["O", 0.1018, 0.344, 0.9566], ["O", 0.4573, 0.2874, 0.9511], ["O", 0.5691, 0.4395, 0.5303], ["O", 0.6995, 0.9362, 0.6], ["O", 0.4386, 0.3421, 0.7511], ["O", 0.6512, 0.1611, 0.9787], ["O", 0.0549, 0.1701, 0.5298], ["O", 0.5133, 0.2297, 0.6137], ["Si", 0.8982, 0.1841, 0.8048], ["O", 0.8335, 0.2837, 0.7849], ["O", 0.7126, 0.2843, 0.5493], ["Si", 0.4968, 0.2004, 0.4914], ["O", 0.974, 0.8119, 0.8872], ["O", 0.6192, 0.9787, 0.7306], ["O", 0.7134, 0.1983, 0.9056], ["O", 0.3305, 0.7552, 0.6957], ["O", 0.8696, 0.4627, 0.64], ["O", 0.0761, 0.0051, 0.6498], ["O", 0.5451, 0.2969, 0.685], ["O", 0.5491, 0.4082, 0.8332], ["O", 0.3421, 0.6945, 0.5732], ["O", 0.1066, 0.595, 0.975], ["O", 0.4373, 0.9573, 0.7703], ["O", 0.4354, 0.0802, 0.9469], ["O", 0.8021, 0.812, 0.7533], ["O", 0.3962, 0.3621, 0.5718], ["O", 0.517, 0.8546, 0.4867], ["Si", 0.6976, 0.4146, 0.5431], ["Ga", 0.9433, 0.8766, 0.5141], ["Si", 0.1134, 0.8419, 0.7292], ["O", 0.6221, 0.6026, 0.8555], ["O", 0.3084, 0.7338, 0.5011], ["Si", 0.0677, 0.6428, 0.5045], ["Si", 0.9058, 0.4332, 0.4987], ["O", 0.5757, 0.5678, 0.9707], ["O", 0.6292, 0.2133, 0.4837], ["O", 0.8163, 0.1474, 0.8392], ["O", 0.178, 0.6347, 0.6424], ["Si", 0.7849, 0.1092, 0.8815], ["O", 0.5161, 0.7571, 0.6179], ["Si", 0.1167, 0.0854, 0.502], ["O", 0.934, 0.7135, 0.9533], ["O", 0.3077, 0.0358, 0.8396], ["O", 0.473, 0.6016, 0.6876], ["Si", 0.9416, 0.5419, 0.6677]]}, "definitions": "The barrier for holes is the channel's valence edge less the insulator's, and that for electrons is the insulator's conduction edge less the channel's. By our own rule, the glass's valence edge passes over one filled level for every 20 anions, which in oxides usually puts it 0.2 to 0.7 eV under the highest, and with nitrogen can put it further. Its conduction edge passes over up to as many empty levels that are spread over fewer than ten atoms.", "run_times": ["r²SCAN and HSE06 on the channel's crystal in our DFT code (8 atoms): 52 s on 16 vCPUs (AMD EPYC).", "melt, quench and vibrations of the glass with PET-MAD, 6 runs (116 atoms): 928 to 2,333 s each on 4 vCPUs (AMD EPYC, Intel Xeon).", "r²SCAN relaxation of the glass in our DFT code, 6 runs (116 atoms): 116 to 770 s each on 16 vCPUs (AMD EPYC, Intel Xeon).", "levels of the glass in our DFT code, once with HSE06 and twice with dielectric-dependent PBE0, 6 runs (116 atoms): 387 to 1,150 s each on 16 vCPUs (AMD EPYC, Intel Xeon).", "melt and quench of the insulator on the channel with PET-MAD, 10 runs (274 atoms): 625 to 1,544 s each on 16 vCPUs (AMD EPYC, Intel Xeon).", "r²SCAN relaxation of the stack in our DFT code, 10 runs (274 atoms): 348 to 526 s each on 16 vCPUs (AMD EPYC, Intel Xeon)."]}